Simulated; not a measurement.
{"what": "The passage of one NO molecule from the gas through graphene with a six-atom hole (one ring) whose 6 rim atoms are replaced by O.", "series": ["Gases through graphene with a six-atom hole (one ring) whose 6 rim atoms are replaced by O (the gas changes)", "NO through openings in graphene (the opening changes)"], "method": "Plane-wave PAW DFT in VASP 6.6.1, with Gaussian smearing of 0.05 eV, and a correction of the energy for the cell's dipole. Structures, and every value that names no other method, are from r²SCAN+rVV10 on a shifted 2×2 k-mesh, at its own lattice constant. Structures, paths and vibrations are on quicker settings (450 eV, coarser grids and softer datasets), and the values under energies are single points at 500 eV. At each minimum and top the next lower total moment was tried too. So was the next higher, if the free guest and the empty sheet have that much, if moments were opposed, or if the gap for turning a spin was under 1.2 eV. Where a low-lying state had two or more unpaired electrons on separate atoms, one start with those opposed was tried as well. The values of HSE06+D3(BJ), rev-vdW-DF2, RPBE+D3(0) are single points at those structures, from r²SCAN+rVV10's lowest spin state and any of another total within 0.4 eV, and not their own minima or saddles. D3 is added by the library dftd3, with no three-body term. Each value under energies includes the change that r²SCAN+rVV10 gave on a shifted 4×4 k-mesh. The periodic cell is neutral, with one guest, and the sheet free-standing, with no substrate or field. Spin is collinear, with no spin–orbit coupling. Energies are static, with no zero-point or thermal terms, except where they say so.", "search": "The learned potential PET-MAD-S 1.6 proposed the structures. It relaxed the gas from 36 random places and turns within the sheet, each at a fixed height and within 3.0 Å of the defect's middle, and from ten above it. From 1 of the lowest of those in which the gas and the sheet stayed whole, it pulled the gas out to both sides, which gave 1 whole way through. r²SCAN+rVV10 followed the lowest from end to end, by our own optimiser: each image was relaxed across the path, with a spring to its proposed place, and the saddles of any highest humps were then converged with no spring. A saddle's order was tested only in the gas's own vibrations. Minima were relaxed in r²SCAN+rVV10 with every atom free and the cell fixed. No way was tried on which the gas comes out in pieces or changes atoms with the sheet, and reactions weren't searched for, so a lower route or minimum may exist.", "lab_check": "This kind missed four of its five marks against measurements, in r²SCAN+rVV10, one of them only for want of two rates. The barriers out of bilayer silica's cage for Ar, Kr and Xe are 1% under, 11% over and 22% over those that we infer from release temperatures on Ru (Zhong et al., Adv. Funct. Mater. 29, 1806583), so their rise from Ar to Xe is 57% too steep. Ten wells on graphene are 19% deeper in all than values scaled from graphite's, and neon's twice as deep. Three wells' heights are within 4%. Of twelve measured limits on rates through perfect sheets, ten are met, and for two we have no rate. We found no measured barrier for a known vacancy, boundary or hole, so those are unchecked.", "known_errors": "The search can miss a lower path or minimum. Eight random cases were searched again, harder and from another seed: seven gave the same within 2 meV, and one a top 16% higher. In cells 1.8 times as large, three cases on graphene and h-BN had tops and wells within 7%. The other functionals are at the main one's lattice constant, so part of their spread is strain. In graphene and h-BN, RPBE gains about 0.8 eV for each Å by which the sheet's bonds lengthen in all, which can be most of a low barrier, and rev-vdW-DF2 a third of that. On the chalcogenides that turns the relaxations' noise into up to 0.01 eV, or all of helium's well. ", "definitions": "Energies count from the free, relaxed gas and the empty sheet, unless they say otherwise. The path runs from above the sheet to below it. A height is that of the gas's centre of mass over the sheet's middle plane, as that lies about the opening. A well is a minimum in which the gas is whole, and none of its atoms lies within 1.2 times their covalent radii's sum of one of the sheet's. A minimum that fails that test counts as bonded, but for a noble gas's. The energy that is simply called the well's is that of the lowest before the path's first hump, or where the faces are alike, of any deeper one after its last, whose mirror image would come first. One within the opening is any between the first and last humps, and can lie outside the sheet. The contacts are the shortest, and the tightest for the atoms' covalent radii, and needn't be whole shells. An element's widening is the mean move, away from the gas and within the sheet's plane, of its atom that is nearest to the gas and any up to 0.3 Å further. A tilt is the angle of the line from its N to its O from the upward normal.", "empty_sheet": {"cell": "C60O6", "lattice_constant_A": 2.456, "faces_are_alike": true, "widest_straight_channel_radius_to_the_nuclei_A": 2.82, "buckling_A": 0.0, "cell_moment_muB": 0, "about": "It was relaxed from the lowest form that an earlier search, in our DFT code, had found from starts near the plain cut. One whose atoms have hopped to other sites could be lower.", "largest_move_as_the_opening_relaxed_A": 0.04}, "free_gas": {"bonds_A": ["N–O 1.159"], "moment_muB": {"r²SCAN+rVV10": 1.0, "HSE06+D3(BJ)": 1.0, "rev-vdW-DF2": 1.0, "RPBE+D3(0)": 1.0}}, "outcome": "In r²SCAN+rVV10 the top lies under the free gas, so it's a barrier only to a molecule that has settled in a well.", "energies": {"top_over_the_free_gas_eV": {"r²SCAN+rVV10": -0.052, "HSE06+D3(BJ)": 0.04, "rev-vdW-DF2": 0.024, "RPBE+D3(0)": 0.121}, "well_over_the_free_gas_eV": {"r²SCAN+rVV10": -0.181, "HSE06+D3(BJ)": -0.088, "rev-vdW-DF2": -0.193, "RPBE+D3(0)": -0.154}, "well_after_the_top_over_the_free_gas_eV": {"r²SCAN+rVV10": -0.117, "HSE06+D3(BJ)": -0.09, "rev-vdW-DF2": -0.101, "RPBE+D3(0)": -0.084}, "top_over_the_well_eV": {"r²SCAN+rVV10": 0.128, "HSE06+D3(BJ)": 0.128, "rev-vdW-DF2": 0.217, "RPBE+D3(0)": 0.275}}, "agreement": {"top_over_the_free_gas": "The 4 functionals span 0.17 eV (333% of r²SCAN+rVV10's value), and differ in sign.", "well_over_the_free_gas": "The 4 functionals span 0.11 eV (58% of r²SCAN+rVV10's value), and agree on the sign."}, "the_gas's_vibrations_per_cm": {"about": "Harmonic, with the sheet held still, and negative where imaginary. Those under about 100 are within the noise.", "free": [1979], "at_the_top": [102, 109, 173, 197, 1962], "along_the_path": -20}, "what_zero_point_energy_would_add_to_the_top_eV": 0.035, "well_before_the_top": {"height_A": 2.76, "from_the_axis_A": 2.91, "tilt_degrees": 80, "own_bonds_A": ["N–O 1.165"], "closest_contacts_A": ["N to C 2.74", "N to C 2.78"], "bader_charge_e": -0.08, "largest_move_of_a_sheet_atom_A": 0.02, "cell_moment_muB": {"r²SCAN+rVV10": 1.0, "HSE06+D3(BJ)": 1.0, "rev-vdW-DF2": 1.0, "RPBE+D3(0)": 1.0}}, "well_after_the_top": {"height_A": -1.9, "from_the_axis_A": 0.01, "tilt_degrees": 1, "own_bonds_A": ["N–O 1.158"], "closest_contacts_A": ["O to O 3.11", "O to O 3.13", "O to O 3.13", "O to O 3.14", "O to O 3.15", "O to O 3.15"], "bader_charge_e": -0.01, "largest_move_of_a_sheet_atom_A": 0.0, "cell_moment_muB": {"r²SCAN+rVV10": 1.0, "HSE06+D3(BJ)": 1.0, "rev-vdW-DF2": 1.0, "RPBE+D3(0)": 1.0}}, "top_of_the_path": {"height_A": 0.59, "from_the_axis_A": 0.0, "tilt_degrees": 0, "own_bonds_A": ["N–O 1.159"], "closest_contacts_A": ["N to O 2.83", "N to O 2.83", "N to O 2.83", "N to O 2.83", "N to O 2.83", "N to O 2.84"], "bader_charge_e": -0.01, "widening_A": {"O": 0.01}, "largest_move_of_a_sheet_atom_A": 0.01, "cell_moment_muB": {"r²SCAN+rVV10": 1.0, "HSE06+D3(BJ)": 1.0, "rev-vdW-DF2": 1.0, "RPBE+D3(0)": 1.0}, "energy_of_deforming_the_sheet_alone_eV": 0.0}, "path": {"about": "In r²SCAN+rVV10 on the quicker settings and the coarser mesh, with the smearing's entropy. Here energies count from the first image, in which the gas is already near the sheet, at about -0.05 eV from the free gas. The images include the saddles that were climbed. The others are only roughly relaxed, on springs, and can lie a few per cent over those. Of two humps that mirror each other only one was climbed.", "images_height_A": [3.37, 2.85, 2.32, 1.82, 1.3, 0.59, 0.26, -0.26, -0.41, -1.28, -1.8, -2.32, -2.85, -3.37], "images_eV": [0.0, -0.02, -0.04, -0.04, -0.02, 0.0, 0.0, 0.0, -0.01, -0.05, -0.06, -0.05, -0.02, 0.0], "images_tilt_degrees": [4, 5, 8, 4, 11, 0, 1, 4, 0, 4, 1, 7, 2, 2], "images_cell_moment_muB": [1.0, 1.0, 1.0, 1.0, 1.0, 1.0, 1.0, 1.0, 1.0, 1.0, 1.0, 1.0, 1.0, 1.0], "saddles": [{"height_A": 0.59, "eV": 0.0}, {"height_A": -0.41, "eV": -0.01}]}, "structures": {"about": "Cartesian positions in Å, from r²SCAN+rVV10, of the guest and then of 24 of the sheet's atoms about its way.", "cell": [[14.737, 0.0, 0.0], [-7.368, 12.762, 0.0], [0.0, 0.0, 14.0]], "empty": ["C -1.21 3.51 0.00", "O 0.00 2.82 0.00", "C 2.43 -2.81 0.00", "C 3.66 -3.53 0.00", "O 2.45 -1.41 0.00", "O 2.45 1.41 0.00", "C 3.65 0.70 0.00", "C 1.21 3.51 0.00", "C 2.43 2.81 0.00", "C 3.65 -0.70 0.00", "C 4.89 -1.40 0.00", "C -3.66 -3.53 0.00", "C -4.89 -1.40 0.00", "C -3.65 0.70 0.00", "C -1.23 -4.94 0.00", "C -2.43 -2.81 0.00", "C -1.21 -3.51 0.00", "C -3.65 -0.70 0.00", "O -2.45 -1.41 0.00", "O -2.45 1.41 0.00", "C -2.43 2.81 0.00", "C 1.23 -4.94 0.00", "O 0.00 -2.82 0.00", "C 1.21 -3.51 0.00"], "well_before_the_top": ["N 1.69 3.07 2.65", "O 0.91 2.22 2.86", "C -1.21 3.51 0.00", "O 0.00 2.83 -0.02", "C 2.43 -2.81 0.00", "C 3.66 -3.53 0.00", "O 2.45 -1.41 0.00", "O 2.45 1.41 -0.02", "C 3.65 0.70 0.00", "C 1.21 3.51 -0.02", "C 2.43 2.80 -0.01", "C 3.64 -0.70 0.00", "C 4.89 -1.40 0.00", "C -3.66 -3.53 0.00", "C -4.89 -1.40 0.00", "C -3.65 0.70 0.00", "C -1.23 -4.94 0.00", "C -2.43 -2.81 0.00", "C -1.21 -3.51 0.00", "C -3.65 -0.70 0.00", "O -2.45 -1.41 0.00", "O -2.45 1.41 0.00", "C -2.43 2.80 0.00", "C 1.23 -4.94 0.00", "O 0.00 -2.82 0.00", "C 1.21 -3.51 0.00"], "well_after_the_top": ["N 0.00 -0.01 -2.51", "O 0.02 -0.01 -1.36", "C -1.21 3.51 0.00", "O 0.00 2.83 0.00", "C 2.43 -2.81 0.00", "C 3.66 -3.53 0.00", "O 2.45 -1.41 0.00", "O 2.45 1.41 0.00", "C 3.65 0.70 0.00", "C 1.21 3.51 0.00", "C 2.43 2.81 0.00", "C 3.65 -0.70 0.00", "C 4.89 -1.40 0.00", "C -3.66 -3.53 0.00", "C -4.89 -1.40 0.00", "C -3.65 0.70 0.00", "C -1.23 -4.94 0.00", "C -2.43 -2.81 0.00", "C -1.21 -3.51 0.00", "C -3.65 -0.70 0.00", "O -2.45 -1.41 0.00", "O -2.44 1.41 0.00", "C -2.43 2.81 0.00", "C 1.23 -4.94 0.00", "O 0.00 -2.83 0.00", "C 1.21 -3.51 0.00"], "top_of_the_path": ["N 0.00 0.00 -0.03", "O 0.00 0.00 1.13", "C -1.21 3.51 0.00", "O 0.00 2.83 0.00", "C 2.43 -2.81 0.00", "C 3.66 -3.53 0.00", "O 2.45 -1.41 0.00", "O 2.45 1.42 0.00", "C 3.65 0.70 0.00", "C 1.21 3.51 0.00", "C 2.43 2.81 0.00", "C 3.65 -0.70 0.00", "C 4.89 -1.40 0.00", "C -3.66 -3.53 0.00", "C -4.89 -1.40 0.00", "C -3.65 0.70 0.00", "C -1.23 -4.94 0.00", "C -2.43 -2.81 0.00", "C -1.21 -3.51 0.00", "C -3.65 -0.70 0.00", "O -2.45 -1.42 0.00", "O -2.45 1.41 0.00", "C -2.43 2.81 0.00", "C 1.23 -4.94 0.00", "O 0.00 -2.83 0.00", "C 1.21 -3.51 0.00"]}, "run_times": ["r²SCAN+rVV10 relaxations of the perfect sheet's unit in VASP, at eight lattice constants (2 atoms): 292 s on 8 vCPUs (AMD EPYC).", "r²SCAN+rVV10 relaxation in VASP, with any trials of other spin states, 5 runs (66 to 68 atoms): 544 to 6,037 s each on 16 vCPUs (AMD EPYC, Intel Xeon).", "r²SCAN+rVV10 relaxation in VASP, with any trials of other spin states (2 atoms): 1,289 s on 8 vCPUs (Intel Xeon).", "a search for resting places and paths, by the learned potential PET-MAD-S 1.6 (68 atoms): 216 s on 8 vCPUs (Intel Xeon).", "r²SCAN+rVV10 relaxation of one image across its path, in VASP, 14 runs (68 atoms): 1,055 to 8,136 s each on 16 vCPUs (AMD EPYC, Intel Xeon).", "r²SCAN+rVV10 search for a saddle in VASP, with the guest's vibrations and any trials of other spin states there, 2 runs (68 atoms): 4,593 to 10,747 s each on 16 vCPUs (Intel Xeon).", "single points in VASP, with any trials of other spin states, by r²SCAN+rVV10, rev-vdW-DF2, RPBE+D3(0), 4 runs (66 to 68 atoms): 2,959 to 31,437 s each on 16 vCPUs (AMD EPYC).", "single points in VASP, with any trials of other spin states, by r²SCAN+rVV10, HSE06+D3(BJ), 4 runs (66 to 68 atoms): 1,606 to 3,252 s each on 32 vCPUs (AMD EPYC).", "single points in VASP, with any trials of other spin states, by r²SCAN+rVV10 (66 atoms): 700 s on 16 vCPUs (AMD EPYC).", "the guest's vibrations by finite differences, in r²SCAN+rVV10, in VASP (2 atoms): 1,518 s on 8 vCPUs (AMD EPYC).", "single points in VASP, with any trials of other spin states, by r²SCAN+rVV10, rev-vdW-DF2, RPBE+D3(0) (2 atoms): 517 s on 8 vCPUs (AMD EPYC).", "single points in VASP, with any trials of other spin states, by r²SCAN+rVV10, HSE06+D3(BJ) (2 atoms): 380 s on 8 vCPUs (AMD EPYC).", "single points in VASP, with any trials of other spin states, by r²SCAN+rVV10 (2 atoms): 184 s on 8 vCPUs (Intel Xeon)."]}